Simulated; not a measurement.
{"subject": "A step of wet etching: the Si–H bond of SiH(SiH₃)₂–H, attacked in water by water, with 6 further water molecules", "context": "The cluster is a free molecule that stands for one site of silicon, with no lattice to hold it. The etchant is met in rinses and every aqueous bath. Clusters and etchants are crossed systematically, so this needn't be a workable etch, and one step's rate isn't a film's etch rate.", "cluster_smiles": "[SiH3][SiH:1]([SiH3])[H:2]", "etchant_smiles": "[OH2:3]", "numbered_atoms": "1 is the centre, 2 leaves it, and 3 or an atom like it attacks. Protons on N, O, S and halogens are free to move, so the names are of the starting forms.", "total_charge": 0, "method": {"search": "A learned potential (OrbMol-v2), with a correction for the solvent that we fitted to DFT, searched at random for the complexes, intermediates and saddles, with protons passing directly or by way of the other molecules. It kept only paths on which the named etchant breaks the named bond, though a water may bind the centre too, and which leave the cluster's other bonds whole. So an attack by another of the molecules, on another bond or on a capping group may be faster. Most of that search ran on a quicker network that we taught to copy the potential, which then refined the lowest. All structures are closed shells, so no path by way of radicals, or of the solid's own electrons and holes, was searched.", "structures_and_vibrations": "B3LYP-D4 in PySCF, in a C-PCM continuum of water with SMD's radii (but at least 2 Å for metals), then converged the lowest candidates, followed each saddle downhill to both its ends by relaxations in short steps, and gave the vibrations, by differences of its forces. Its basis is def2-SVP on H to F, and def2-TZVP on heavier atoms without the main groups' f functions, with diffuse functions on N, chalcogens and halogens. Every structure, vibration and energy here is from DFT or beyond. ", "energies": "Final energies are single points by PySCF, in the def2-TZVPD basis with density fitting, in SMD's continuum of water at 25 °C, with SMD18's radii for Br and I and at least 2 Å for each metal. Elements past Kr have def2's scalar-relativistic core potentials, and there is no other relativity, no spin–orbit coupling and no counterpoise correction. The second continuum is C-PCM, with 1.2 times the van der Waals radii (1.32 Å for H, and at least 2.4 Å for metals) and no surface tensions. The values in a vacuum are on the same structures. There most ions with two or more negative charges don't bind their last electrons, which only the basis holds in. CCSD(T) is a composite estimate of its basis limit in a vacuum, with ωB97M-V's solvation energy added: Hartree–Fock in quadruple zeta, MP2's correlation extrapolated from triple and quadruple zeta (both by PySCF), and Psi4's DLPNO-CCSD(T) less its local MP2 in triple zeta, with its normal cut-offs, but for a tight one on pairs and looser ones on triples. The bases are jun-cc-pV(n+d)Z for H, B to F and Al to Cl, cc-pwCVnZ for the d block, and aug-cc-pwCVnZ less its highest diffuse shell for the heavier p block, with core potentials from Cu on. The d block's outer cores and the heavier p block's d shells are correlated, and other cores are frozen. On 14 small reactions of ours, the local approximation was 0.014 eV (0.6% of their mean size) from canonical CCSD(T) on average, and at most 0.04 eV (3%), and bound every complex a little too weakly.", "charges_and_bond_orders": "Charges, Wiberg's bond orders (both in intrinsic atomic orbitals) and frontier levels are ωB97M-V's in SMD. Atoms are numbered by their lines in that point's own structure, and angles are in degrees.", "free_energies": "A free energy adds to each method's energy the zero-point and thermal terms of a rigid rotor and harmonic oscillator, with Grimme's free-rotor entropy for soft modes, at 1 mol/L. Each state is the lowest arrangement that was found for it, with no symmetry number or entropy of conformers, so values are for one bond. Changes of conformer and of hydrogen bonds, the moves of protons away from an intermediate's centre or within the reactants' and products' complexes, and a metal's uptake of water are all taken to be fast.", "barriers_and_rates": "The barrier is the largest rise in free energy along the path, from the separate reactants, their complex, or any intermediate that is reached before that rise's top. B3LYP-D4, with estimated thermal terms, judges which minima off the path are so reached. But where such a minimum seemed deep enough to raise the barrier, and its way in lay within about 30 kJ/mol of that top, ωB97M-V at 25 °C settles it for all methods. Every method's barrier is along the path that is lowest by ωB97M-V, which needn't be its own lowest. Rates are Eyring's, with no tunnelling or recrossing. The continuum is that of pure water at 25 °C at every temperature, which is a rough stand-in for a hot or concentrated bath, and its own entropy is counted in the energy. Bringing molecules together costs a gas's entropy here, so a barrier from the separate reactants probably grows too fast with temperature, by roughly 15 kJ/mol in 100 K, and these rates give no reliable activation energy."}, "known_errors": "These calculations missed their check against measurements, in every method. On 31 measured rates of molecules in water, ωB97M-V's barriers are 13 kJ/mol (17%) off on average, which is over a hundredfold in rate. It orders 49 of 53 clearly different pairs of molecules' rates rightly, but its differences are about as far off as the measured ones are large. Against 19 etch rates of Si, Ge and their compounds, each taken as one site's barrier, it's 27 kJ/mol (30%) off, and orders only 16 of 21 clear pairs rightly, so it doesn't predict selectivities. Its 22 activation energies are 30 kJ/mol (51%) too low on average. No molecule tested an oxidation, fluoride's attack on Si, or any bond of Si or Ge but Si–O, and nothing tested HfO₂, ZrO₂, a low-k film or any III–V compound but AlN. For Si–Si and Si–H bonds, ωB97M-V's barriers are 4 kJ/mol (5%) off on average against five etch rates of silicon, in baths with no oxidant. In our own tests, three new searches in place of the one, with an earlier and less thorough way of following them up, moved 102 barriers by 4 kJ/mol (6%) on average, 13 of them by over 10, and by at most 26. Converging and vibrating the structures again in a triple-zeta basis on every atom moved 21 smaller cases' barriers by 1.2 kJ/mol (1.4%) on average, and by at most 4. The forces leave out the grid's response. Adding it, on a finer grid, moved 34 structures' free energies by 0.3 kJ/mol on average (0.4% of a typical barrier), and by at most 3.", "separate_reactants": {"about": "The zero of every level is the cluster alone at 1 mol/L, and the etchant together with its waters at 7.9 mol/L, which is pure water's 55.3 shared among such clusters, each in the continuum.", "cluster": {"centre": "Si2", "centre's_charge": 0.2, "centre's_neighbours": [{"atoms": "Si2–H7", "group": "H, which leaves", "length_ang": 1.489, "bond_order": 0.96, "charge": -0.11}, {"atoms": "Si2–Si1", "group": "SiH₃", "length_ang": 2.347, "bond_order": 1.01, "charge": 0.4, "angle_from_the_leaving_atom": 110}, {"atoms": "Si2–Si3", "group": "SiH₃", "length_ang": 2.348, "bond_order": 1.01, "charge": 0.4, "angle_from_the_leaving_atom": 110}, {"atoms": "Si2–H8", "group": "H", "length_ang": 1.489, "bond_order": 0.96, "charge": -0.11, "angle_from_the_leaving_atom": 108}], "highest_filled_eV": -9.796, "lowest_empty_eV": 1.121}, "etchant_with_its_waters": {"molecules": "7 H₂O", "highest_filled_eV": -11.264}}, "mechanism": "associative: the centre takes a new group, and the bond breaks afterwards", "lowest_path_found": [{"point": "the reactants' complex", "molecules": "Si₃H₈ + 7 H₂O", "free_energy_at_25_C_kJ_per_mol": {"ωB97M-V": 25.6, "PBE0-D3(BJ)": 24.1, "r²SCAN-D4": 26.0, "LC-ωPBE-D3(BJ)": 21.8, "ωB97M-V in C-PCM": 32.3}, "energy_without_thermal_terms_by_ωB97M-V_kJ_per_mol": -20.3, "centre": "Si2", "centre's_charge": 0.19, "centre's_neighbours": [{"atoms": "Si2–H4", "group": "H, which leaves", "length_ang": 1.49, "bond_order": 0.96, "charge": -0.11}, {"atoms": "Si2–Si1", "group": "SiH₃", "length_ang": 2.348, "bond_order": 1.01, "charge": 0.39, "angle_from_the_leaving_atom": 109}, {"atoms": "Si2–Si3", "group": "SiH₃", "length_ang": 2.347, "bond_order": 1.01, "charge": 0.4, "angle_from_the_leaving_atom": 109}, {"atoms": "Si2–H15", "group": "H", "length_ang": 1.483, "bond_order": 0.96, "charge": -0.11, "angle_from_the_leaving_atom": 108}]}, {"point": "saddle 1", "what": "Between the two ends of its descents, Si2–O8 forms, H26 moves from O11 to O7 and H31 moves from O8 to O11.", "unstable_mode_per_cm": "634i", "that_mode_mostly_changes": ["O7–H26", "O11–H26"], "free_energy_at_25_C_kJ_per_mol": {"ωB97M-V": 106.2, "PBE0-D3(BJ)": 93.8, "r²SCAN-D4": 89.9, "LC-ωPBE-D3(BJ)": 100.2, "ωB97M-V in C-PCM": 111.6}, "energy_without_thermal_terms_by_ωB97M-V_kJ_per_mol": 67.3, "note": "By ωB97M-V, with the thermal terms, it lies under a neighbouring minimum, and so is no barrier from that side.", "centre": "Si2", "centre's_charge": 0.38, "centre's_neighbours": [{"atoms": "Si2–H4", "group": "H, which leaves", "length_ang": 1.6, "bond_order": 0.69, "charge": -0.28}, {"atoms": "Si2–Si1", "group": "SiH₃", "length_ang": 2.344, "bond_order": 0.97, "charge": 0.35, "angle_from_the_leaving_atom": 88}, {"atoms": "Si2–Si3", "group": "SiH₃", "length_ang": 2.344, "bond_order": 0.97, "charge": 0.36, "angle_from_the_leaving_atom": 88}, {"atoms": "Si2–O8", "group": "OH", "length_ang": 1.97, "bond_order": 0.32, "charge": -0.84, "hydrogen_bonds_accepted": 2, "angle_from_the_leaving_atom": 176}, {"atoms": "Si2–H15", "group": "H", "length_ang": 1.488, "bond_order": 0.91, "charge": -0.16, "angle_from_the_leaving_atom": 92}], "other_changing_bonds": [{"atoms": "O7–H26", "length_ang": 1.24, "bond_order": 0.39}, {"atoms": "O8–H31", "length_ang": 1.426, "bond_order": 0.26}, {"atoms": "O11–H26", "length_ang": 1.179, "bond_order": 0.45}, {"atoms": "O11–H31", "length_ang": 1.067, "bond_order": 0.59}]}, {"point": "intermediate 1", "what": "an adduct", "molecules": "Si₃H₉O⁻ + H₃O⁺ + 5 H₂O", "free_energy_at_25_C_kJ_per_mol": {"ωB97M-V": 107.6, "PBE0-D3(BJ)": 95.9, "r²SCAN-D4": 93.6, "LC-ωPBE-D3(BJ)": 103.3, "ωB97M-V in C-PCM": 113.8}, "energy_without_thermal_terms_by_ωB97M-V_kJ_per_mol": 58.3, "centre": "Si2", "centre's_charge": 0.42, "centre's_neighbours": [{"atoms": "Si2–H4", "group": "H, which leaves", "length_ang": 1.623, "bond_order": 0.65, "charge": -0.3}, {"atoms": "Si2–Si1", "group": "SiH₃", "length_ang": 2.345, "bond_order": 0.97, "charge": 0.34, "angle_from_the_leaving_atom": 85}, {"atoms": "Si2–Si3", "group": "SiH₃", "length_ang": 2.346, "bond_order": 0.96, "charge": 0.35, "angle_from_the_leaving_atom": 85}, {"atoms": "Si2–O6", "group": "OH", "length_ang": 1.888, "bond_order": 0.38, "charge": -0.87, "hydrogen_bonds_accepted": 2, "angle_from_the_leaving_atom": 177}, {"atoms": "Si2–H15", "group": "H", "length_ang": 1.49, "bond_order": 0.9, "charge": -0.17, "angle_from_the_leaving_atom": 90}]}, {"point": "saddle 2", "what": "Between the two ends of its descents, Si2–H4 breaks, H19 moves from O5 to H4 and H29 moves from O10 to O5.", "unstable_mode_per_cm": "601i", "that_mode_mostly_changes": ["H4–H19", "O10–H29", "O5–H29", "O5–H19"], "free_energy_at_25_C_kJ_per_mol": {"ωB97M-V": 115.8, "PBE0-D3(BJ)": 99.5, "r²SCAN-D4": 94.5, "LC-ωPBE-D3(BJ)": 109.6, "ωB97M-V in C-PCM": 121.0}, "energy_without_thermal_terms_by_ωB97M-V_kJ_per_mol": 80.6, "centre": "Si2", "centre's_charge": 0.53, "centre's_neighbours": [{"atoms": "Si2–H4", "group": "H, which leaves", "length_ang": 1.841, "bond_order": 0.4, "charge": -0.33}, {"atoms": "Si2–Si1", "group": "SiH₃", "length_ang": 2.339, "bond_order": 0.96, "charge": 0.33, "angle_from_the_leaving_atom": 78}, {"atoms": "Si2–Si3", "group": "SiH₃", "length_ang": 2.338, "bond_order": 0.96, "charge": 0.36, "angle_from_the_leaving_atom": 77}, {"atoms": "Si2–O6", "group": "OH", "length_ang": 1.778, "bond_order": 0.5, "charge": -0.91, "hydrogen_bonds_accepted": 1, "angle_from_the_leaving_atom": 178}, {"atoms": "Si2–H15", "group": "H", "length_ang": 1.483, "bond_order": 0.91, "charge": -0.16, "angle_from_the_leaving_atom": 85}], "other_changing_bonds": [{"atoms": "H4–H19", "length_ang": 1.186, "bond_order": 0.25}, {"atoms": "O5–H19", "length_ang": 1.092, "bond_order": 0.57}, {"atoms": "O5–H29", "length_ang": 1.132, "bond_order": 0.5}, {"atoms": "O10–H29", "length_ang": 1.304, "bond_order": 0.34}]}, {"point": "the products' complex", "molecules": "Si₃H₈O + H₂ + 6 H₂O", "free_energy_at_25_C_kJ_per_mol": {"ωB97M-V": -23.0, "PBE0-D3(BJ)": -19.1, "r²SCAN-D4": -27.9, "LC-ωPBE-D3(BJ)": -22.1, "ωB97M-V in C-PCM": -24.8}, "energy_without_thermal_terms_by_ωB97M-V_kJ_per_mol": -43.2, "centre": "Si2", "centre's_charge": 0.67, "centre's_neighbours": [{"atoms": "Si2–H4", "group": "H₂, which leaves", "length_ang": 3.623, "bond_order": 0, "charge": -0.01}, {"atoms": "Si2–Si1", "group": "SiH₃", "length_ang": 2.353, "bond_order": 0.96, "charge": 0.36}, {"atoms": "Si2–Si3", "group": "SiH₃", "length_ang": 2.347, "bond_order": 0.98, "charge": 0.38}, {"atoms": "Si2–O7", "group": "OH", "length_ang": 1.67, "bond_order": 0.74, "charge": -0.87, "hydrogen_bonds_accepted": 2}, {"atoms": "Si2–H15", "group": "H", "length_ang": 1.491, "bond_order": 0.91, "charge": -0.15}]}], "barrier": {"at_25_C_kJ_per_mol": {"ωB97M-V": 115.8, "PBE0-D3(BJ)": 99.5, "r²SCAN-D4": 94.5, "LC-ωPBE-D3(BJ)": 109.6, "ωB97M-V in C-PCM": 121.0}, "range_over_the_methods_kJ_per_mol": 26.5, "that_range_as_percent_of_ωB97M-V's_barrier": 23, "by_ωB97M-V_it_runs": "from the separate reactants to saddle 2", "its_parts_by_ωB97M-V_kJ_per_mol": {"energy_in_a_vacuum": 93.5, "the_continuum": -12.9, "zero_point_energy": -11.1, "thermal_enthalpy": -2.1, "minus_T_times_entropy": 48.4}, "the_same_rise_by_the_structures'_B3LYP-D4_kJ_per_mol": 123.3}, "rates": [{"celsius": 25, "barrier_by_ωB97M-V_kJ_per_mol": 115.8, "log10_of_the_rate_per_second_in_pure_water": {"ωB97M-V": -7.5, "PBE0-D3(BJ)": -4.6, "r²SCAN-D4": -3.8, "LC-ωPBE-D3(BJ)": -6.4, "ωB97M-V in C-PCM": -8.4}}, {"celsius": 80, "barrier_by_ωB97M-V_kJ_per_mol": 125.4, "log10_of_the_rate_per_second_in_pure_water": {"ωB97M-V": -5.7, "PBE0-D3(BJ)": -3.3, "r²SCAN-D4": -2.5, "LC-ωPBE-D3(BJ)": -4.8, "ωB97M-V in C-PCM": -6.4}}, {"celsius": 160, "barrier_by_ωB97M-V_kJ_per_mol": 139.5, "log10_of_the_rate_per_second_in_pure_water": {"ωB97M-V": -3.9, "PBE0-D3(BJ)": -1.9, "r²SCAN-D4": -1.3, "LC-ωPBE-D3(BJ)": -3.1, "ωB97M-V in C-PCM": -4.5}}], "net_reaction": {"about": "That bond's reaction with the neutral reagent, between separate molecules in the continuum with no explicit water, each at 1 mol/L but for water, which is pure. Against eight measured equilibria, ωB97M-V's net reactions are 28 kJ/mol (109%) too favourable for the four in which HF replaces a borate's OH, and 6 (47%) off on average for the rest.", "smiles": "O + [SiH3][SiH2][SiH3] >> O[SiH]([SiH3])[SiH3] + [H][H]", "free_energy_at_25_C_kJ_per_mol": {"ωB97M-V": -41.3, "PBE0-D3(BJ)": -34.7, "r²SCAN-D4": -45.9, "LC-ωPBE-D3(BJ)": -37.4, "CCSD(T)": -39.3, "ωB97M-V in C-PCM": -48.6}, "energy_without_thermal_terms_by_ωB97M-V_kJ_per_mol": -28.4}, "other_saddles_or_held_points": {"about": "These are the structures' own B3LYP-D4 energies, with no thermal terms, above the reactants' complex. None is on the paths above.", "list": [{"between": ["the reactants' complex", "the products' complex"], "is_a_saddle": true, "energy_kJ_per_mol": 116.4, "changing_bonds_ang": ["Si–H 1.67", "Si–O 1.84", "H–H 1.41", "O–H 1.02", "O–H 1.17", "O–H 1.58", "O–H 1.02", "O–H 1.25"]}]}, "starts_in_the_search": 8497, "series": ["Si–H, with H or SiH₃ on the centre, in which what changes is the number of SiH₃ groups on the centre", "MH–H with two M′H₃ groups, in which what changes is the elements M and M′", "SiH(SiH₃)₂–H with each etchant"], "structures_ang": {"the separate cluster": ["Si 0.111 -1.782 0.814", "Si -0.860 0.305 0.353", "Si 0.521 1.559 -1.073", "H 0.327 -2.533 -0.451", "H 1.427 -1.596 1.481", "H -0.759 -2.597 1.703", "H -2.189 0.105 -0.289", "H -1.071 1.049 1.626", "H -0.070 2.893 -1.359", "H 0.709 0.839 -2.360", "H 1.854 1.757 -0.445"], "the reactants' complex": ["Si -2.590 0.998 -1.574", "Si -0.622 -0.134 -2.173", "Si -1.091 -2.398 -2.581", "H -0.068 0.481 -3.412", "O -0.788 1.307 1.740", "O 2.825 -0.415 1.368", "O 1.315 0.707 3.415", "O -1.193 -1.387 1.377", "O 1.163 -2.456 0.491", "O 0.556 2.938 0.063", "O 2.871 1.592 -0.455", "H -3.550 0.956 -2.710", "H -2.323 2.423 -1.243", "H -3.230 0.349 -0.401", "H 0.397 -0.009 -1.104", "H -1.743 -3.015 -1.396", "H -2.021 -2.517 -3.736", "H 0.144 -3.163 -2.896", "H -1.541 1.807 2.089", "H -0.347 1.908 1.081", "H 2.321 -0.042 2.130", "H 2.269 -1.164 1.048", "H 1.032 0.048 4.066", "H 0.500 0.928 2.902", "H -1.961 -1.535 0.805", "H -1.099 -0.406 1.440", "H 1.290 -3.275 0.992", "H 0.284 -2.109 0.786", "H 1.391 2.459 -0.180", "H 0.106 3.112 -0.777", "H 2.861 0.826 0.181", "H 2.844 1.188 -1.335"], "saddle 1": ["Si 2.824 -0.219 -0.445", "Si 0.869 -0.843 0.689", "Si 0.846 -2.878 1.852", "H 1.497 -0.174 2.000", "O 1.107 2.362 2.308", "O -2.577 -1.990 -0.230", "O -1.564 1.896 -1.485", "O -0.004 -1.600 -0.906", "O 0.257 3.282 -0.131", "O -3.267 0.623 0.113", "O -0.468 0.095 -2.670", "H 2.938 1.268 -0.507", "H 4.019 -0.701 0.308", "H 2.963 -0.714 -1.846", "H -0.304 0.071 0.721", "H 2.180 -3.121 2.475", "H 0.512 -4.091 1.049", "H -0.139 -2.825 2.972", "H 1.273 1.392 2.231", "H 1.969 2.738 2.548", "H -3.041 -2.420 -0.964", "H -1.627 -1.919 -0.524", "H -3.078 -0.344 -0.019", "H 0.561 2.953 0.753", "H 0.442 -2.377 -1.279", "H -0.978 0.991 -2.098", "H -0.902 2.396 -0.924", "H -0.036 4.193 0.024", "H -4.192 0.743 -0.148", "H -2.216 1.457 -0.863", "H -0.232 -0.652 -1.946", "H 0.367 0.405 -3.055"], "intermediate 1": ["Si -0.654 -0.406 -2.749", "Si -0.854 0.773 -0.732", "Si -2.013 2.813 -0.757", "H -2.331 0.104 -0.649", "O -0.057 -3.221 0.569", "O 0.880 1.520 -0.735", "O 2.729 -0.350 -0.686", "O 1.301 0.014 3.029", "O 1.920 -1.747 1.274", "O -2.543 -2.141 0.529", "O 1.525 2.356 1.719", "H -1.824 -0.110 -3.628", "H 0.571 -0.151 -3.566", "H -0.686 -1.878 -2.497", "H -0.477 0.120 0.553", "H -1.205 4.049 -0.988", "H -3.066 2.786 -1.815", "H -2.729 3.020 0.537", "H -0.119 -3.999 1.144", "H 1.096 -2.300 1.011", "H 2.714 -0.822 -1.533", "H 1.041 2.161 -1.445", "H -2.498 -1.265 0.067", "H 2.043 0.386 -0.768", "H 1.937 0.026 3.761", "H 1.378 0.908 2.591", "H 2.245 -1.214 0.445", "H 1.658 -1.059 1.993", "H -0.969 -2.824 0.557", "H -3.157 -2.669 -0.006", "H 0.864 3.009 1.992", "H 1.279 2.112 0.780"], "saddle 2": ["Si -0.544 -0.468 -2.670", "Si -1.172 0.705 -0.746", "Si -3.354 1.545 -0.767", "H -2.189 -0.823 -0.595", "O -1.415 -2.682 0.469", "O -0.160 2.165 -0.827", "O 2.561 -1.197 -0.415", "O 0.678 -0.533 3.302", "O 2.335 1.521 -0.169", "O 0.840 -2.325 1.314", "O 2.446 1.399 2.563", "H -1.750 -0.774 -3.490", "H 0.418 0.243 -3.568", "H 0.091 -1.773 -2.328", "H -0.596 0.297 0.559", "H -3.476 3.019 -0.986", "H -4.143 0.886 -1.846", "H -4.047 1.254 0.521", "H -1.781 -1.790 -0.042", "H -1.397 -3.390 -0.198", "H 2.401 -1.448 -1.338", "H -0.256 2.698 -1.631", "H 1.447 -1.910 0.639", "H 2.491 -0.210 -0.395", "H -0.209 -0.142 3.299", "H 1.287 0.209 3.047", "H 1.432 1.833 -0.466", "H 2.981 2.076 -0.632", "H -0.357 -2.508 0.831", "H 0.776 -1.666 2.063", "H 2.243 2.277 2.922", "H 2.419 1.508 1.580"], "the products' complex": ["Si -0.903 -0.042 3.543", "Si -0.940 1.281 1.597", "Si -3.123 1.593 0.792", "H 1.625 2.735 -0.509", "O 1.541 -3.025 0.490", "O -0.912 -2.125 -0.331", "O -0.110 0.505 0.373", "O 2.804 0.200 -2.107", "O -0.840 -1.687 -3.090", "O 2.335 -0.377 0.565", "O 0.104 0.792 -2.333", "H 0.496 -0.305 3.977", "H -1.621 0.642 4.651", "H -1.565 -1.348 3.285", "H -0.318 2.603 1.893", "H -3.764 0.277 0.527", "H -3.938 2.325 1.797", "H -3.113 2.374 -0.474", "H 1.438 -3.450 1.355", "H 0.620 -2.796 0.203", "H 1.893 3.447 -0.502", "H -0.912 -2.090 -1.316", "H -0.734 -1.197 -0.070", "H 0.849 0.206 0.518", "H 3.355 0.983 -2.253", "H 1.882 0.497 -2.290", "H -0.505 -0.771 -2.937", "H -0.113 -2.148 -3.536", "H 2.154 -1.348 0.585", "H 2.619 -0.189 -0.362", "H -0.081 0.804 -1.362", "H -0.222 1.636 -2.680"]}, "run_times": ["search by a learned potential (OrbMol-v2) plus a model of solvation (32 atoms): 1,061 s on 32 vCPUs (Intel Xeon).", "convergence of saddles, with the descents to their ends, by B3LYP-D4 in C-PCM water, in PySCF, 3 runs (32 atoms): 856 to 1,104 s each on 8 vCPUs (AMD EPYC, Intel Xeon).", "relaxation of the lowest candidates by B3LYP-D4 in C-PCM water, in PySCF, 3 runs (32 atoms): 453 to 536 s each on 8 vCPUs (AMD EPYC, Intel Xeon).", "vibrations by B3LYP-D4 in C-PCM water, in PySCF, 5 runs (32 atoms): 526 to 681 s each on 32 vCPUs (AMD EPYC, Intel Xeon).", "def2-TZVPD single points in PySCF, in four functionals in SMD water, and in ωB97M-V also in C-PCM and a vacuum, 11 runs (2 to 32 atoms): 5 to 1,447 s each on 4 vCPUs (AMD EPYC, Intel Xeon).", "search by a learned potential (OrbMol-v2) plus a model of solvation, 3 runs (11 to 21 atoms): 17 to 900 s each on 16 vCPUs (AMD EPYC).", "relaxation of the lowest candidates by B3LYP-D4 in C-PCM water, in PySCF, 5 runs (2 to 21 atoms): 12 to 242 s each on 4 vCPUs (AMD EPYC).", "vibrations by B3LYP-D4 in C-PCM water, in PySCF, 4 runs (2 to 12 atoms): 4 to 205 s each on 4 vCPUs (AMD EPYC).", "vibrations by B3LYP-D4 in C-PCM water, in PySCF (21 atoms): 243 s on 16 vCPUs (AMD EPYC).", "search by a learned potential (OrbMol-v2) plus a model of solvation, 2 runs (2 to 3 atoms): 10 to 13 s each on 4 vCPUs (AMD EPYC)."]}